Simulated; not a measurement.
{"formula": "Mg2IrAl", "space_group": "P6_3/mmc", "property": "Bader charges", "method": {"name": "r²SCAN, with Bader's analysis of the density", "program": "our DFT code", "known_error": "In our tests on over 100 crystals, our DFT code's and VASP's mean charges of an element differed by 0.01 e in the median, and by about 0.3 e at most, in perchlorates, where our DFT code's match a calculation with all the electrons."}, "notes": ["A Bader charge is not an oxidation state: in a salt it's usually smaller, and in an alloy it also counts how the atoms share the space.", "Our own script averages the atoms' charges, and gives any maximum of the density on a bond between two like atoms of a non-metal or metalloid to those atoms.", "Electrons between the atoms, as in an electride, count as an atom's unless the density has a maximum there.", "The values leave out spin–orbit coupling."], "values": {"mean_charges_e": {"Mg": 1.53, "Ir": -4.65, "Al": 1.58}, "mean_basin_volumes_Å3": {"Mg": 6.4, "Ir": 46.9, "Al": 10.0}}, "structure": {"cell": {"a": 4.328, "c": 8.575}, "sites": [["Mg", "4f", "1/3", "2/3", 0.5804], ["Ir", "2c", "1/3", "2/3", 0.25], ["Al", "2b", 0, 0, 0.25]], "relaxed_in": "r²SCAN", "starting_structure": "a calculated one from the Alexandria database"}, "ground_state": {"method": "r²SCAN", "program": "our DFT code", "energy_above_hull_meV_per_atom": 0, "magnetic_order": "none"}, "run_times": {"this_property": ["Our DFT code, r²SCAN single point with Bader charges (8 atoms, 864 k-points): 16 s on 4 vCPUs (AMD EPYC)."]}}